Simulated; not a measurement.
{"formula": "C14H10N8S2", "space_group": "P-1", "property": "relaxed structure and formation energy", "method": {"name": "r²SCAN+rVV10", "program": "dft", "known_error": "On molecular and organic crystals with hydrogen in our tests, none with a Hubbard U, it put 14 formation energies 0.1 eV per atom below their measured enthalpies, and made volumes 5% too small, on average. Its competing phases and elements may have used any of our builds. Put on one zero, their energies agreed within 0.13 meV per atom in nine of ten, but about one magnetic run in fifty ended in another state."}, "notes": ["The hull is built from a list of measured and predicted phases of these elements, in the same method. Most of those were relaxed by a learned potential and then loosely by DFT, which in a few left the potential's cell as it was.", "The formation energy leaves out zero-point energy, which matters with so much hydrogen.", "The cohesive energy is relative to free atoms, and not to free molecules.", "An organic compound can lie far above the hull and still keep, since its bonds change only over high barriers.", "The groups are judged by their atoms' distances, and leave out bonds to metals.", "A label such as C1 counts that element's sites, in the structure's order.", "The formation energy is relative to graphite, H₂ molecules, N₂ molecules and orthorhombic S₈.", "Our list of phases has no other structure of this formula, so none was compared.", "In a crystal of molecules, the gap in r²SCAN+rVV10 was typically 35 to 45% narrower than by G₀W₀ in our tests."], "structure": {"cell": {"a": 7.149, "b": 9.24, "c": 11.613, "alpha": 81.54, "beta": 89.99, "gamma": 73.3}, "sites": [["C", "2i", 0.0009, 0.4025, 0.3761], ["C", "2i", 0.0317, 0.4443, 0.6689], ["C", "2i", 0.119, 0.6231, 0.3323], ["C", "2i", 0.1701, 0.6306, 0.0234], ["C", "2i", 0.1864, 0.319, 0.4219], ["C", "2i", 0.1909, 0.0459, 0.4169], ["C", "2i", 0.2137, 0.7685, 0.9983], ["C", "2i", 0.2403, 0.5159, 0.9556], ["C", "2i", 0.3029, 0.5381, 0.3801], ["C", "2i", 0.3263, 0.7898, 0.9033], ["C", "2i", 0.3383, 0.3844, 0.4257], ["C", "2i", 0.353, 0.5394, 0.861], ["C", "2i", 0.3945, 0.6778, 0.8331], ["C", "2i", 0.464, 0.0357, 0.1577], ["H", "2i", 0.115, 0.6517, 0.623], ["H", "2i", 0.0826, 0.6125, 0.0973], ["H", "2i", 0.0927, 0.7425, 0.2958], ["H", "2i", 0.1747, 0.3762, 0.7051], ["H", "2i", 0.162, 0.8577, 0.0513], ["H", "2i", 0.2086, 0.4075, 0.9756], ["H", "2i", 0.4094, 0.4489, 0.8094], ["H", "2i", 0.4192, 0.5917, 0.381], ["H", "2i", 0.476, 0.6994, 0.7573], ["H", "2i", 0.4808, 0.3147, 0.462], ["N", "2i", 0.2217, 0.1612, 0.4668], ["N", "2i", 0.236, 0.0654, 0.8889], ["N", "2i", 0.2464, 0.9186, 0.4932], ["N", "2i", 0.3012, 0.102, 0.5748], ["N", "2i", 0.3126, 0.9582, 0.5895], ["N", "2i", 0.3199, 0.1711, 0.8617], ["N", "2i", 0.37, 0.9317, 0.8771], ["N", "2i", 0.4935, 0.8865, 0.1675], ["S", "2i", 0.092, 0.0561, 0.2773], ["S", "2i", 0.2474, 0.1765, 0.1765]], "relaxed_in": "r²SCAN+rVV10", "before_relaxation": {"source": "a measured one from the Crystallography Open Database", "space_group": "P-1", "cell": {"a": 7.241, "b": 9.236, "c": 11.776, "alpha": 80.97, "beta": 89.38, "gamma": 74.66}, "sites": [["C", "2i", 0.0101, 0.3991, 0.3742], ["C", "2i", 0.0183, 0.4503, 0.669], ["C", "2i", 0.1275, 0.6166, 0.3338], ["C", "2i", 0.1787, 0.6299, 0.0201], ["C", "2i", 0.1879, 0.3178, 0.4183], ["C", "2i", 0.1936, 0.0463, 0.4135], ["C", "2i", 0.2211, 0.7671, 0.9951], ["C", "2i", 0.2397, 0.5212, 0.9537], ["C", "2i", 0.3029, 0.5348, 0.3795], ["C", "2i", 0.3245, 0.7924, 0.8998], ["C", "2i", 0.3356, 0.3828, 0.4228], ["C", "2i", 0.3413, 0.549, 0.8596], ["C", "2i", 0.382, 0.6866, 0.8307], ["C", "2i", 0.4666, 0.033, 0.1623], ["H", "2i", 0.0893, 0.6472, 0.6263], ["H", "2i", 0.1067, 0.6113, 0.084], ["H", "2i", 0.1072, 0.7192, 0.3042], ["H", "2i", 0.1375, 0.3933, 0.7004], ["H", "2i", 0.1805, 0.8412, 0.0417], ["H", "2i", 0.212, 0.4277, 0.9724], ["H", "2i", 0.384, 0.474, 0.814], ["H", "2i", 0.4012, 0.582, 0.3815], ["H", "2i", 0.4482, 0.7066, 0.7645], ["H", "2i", 0.455, 0.326, 0.4542], ["N", "2i", 0.2192, 0.1602, 0.4616], ["N", "2i", 0.2412, 0.0661, 0.8808], ["N", "2i", 0.243, 0.9213, 0.4878], ["N", "2i", 0.2908, 0.1022, 0.5686], ["N", "2i", 0.302, 0.9599, 0.583], ["N", "2i", 0.3265, 0.17, 0.8526], ["N", "2i", 0.371, 0.934, 0.8717], ["N", "2i", 0.4901, 0.8872, 0.1749], ["S", "2i", 0.1006, 0.0556, 0.2776], ["S", "2i", 0.2578, 0.1726, 0.1785]]}}, "values": {"formation_energy_eV_per_atom": 0.158, "energy_above_hull_meV_per_atom": 326, "cohesive_energy_eV_per_atom": 5.01, "band_gap_eV": 3.03, "gap_is_direct": false, "least_direct_gap_eV": 3.06, "density_g_per_cm3": 1.62, "volume_Å3_per_atom": 10.68, "magnetic_order": "none", "covalent_groups_of_non_metals_per_formula_unit": {"C14H10N8S2": 1}, "dimensions_of_bonding": 0, "is_polar": false, "nearest_neighbours_Å": {"C–H": 1.08, "N–N": 1.29, "C–N": 1.32, "C–C": 1.39, "C–S": 1.75}, "neighbours": {"C1, C2, C3, C4, C7, C8, C9, C11, C12 and C13": "1 H at 1.08 Å and 2 C at 1.39 Å (C–C–C 118 to 120°)", "C5 and C10": "2 C at 1.39 Å and 1 N at 1.42 Å", "C6 and C14": "2 N at 1.32 to 1.35 Å (108 to 109° apart) and 1 S at 1.75 Å", "H1, H2, H3, H4, H5, H6, H7, H8, H9 and H10": "1 C at 1.08 Å", "N1 and N7": "1 N at 1.35 Å and 2 C at 1.35 to 1.42 Å", "N2, N4, N5 and N6": "2 N at 1.29 to 1.35 Å (107 to 112° apart)", "N3 and N8": "1 C at 1.32 Å and 1 N at 1.35 Å (C–N–N 105 to 106°)", "S1 and S2": "1 C at 1.75 Å and 1 S at 2.04 Å (C–S–S 102 to 103°)"}, "lowest_mixture_of_other_formulas": [{"formula": "C3H6N6", "space_group": "P2_1/c", "share_of_atoms": 0.5, "formation_energy_eV_per_atom": -0.23}, {"formula": "C", "share_of_atoms": 0.312}, {"formula": "(NH4)2S5", "space_group": "P2_1/c", "share_of_atoms": 0.176, "formation_energy_eV_per_atom": -0.3, "structure_is_from": "the Materials Project"}, {"formula": "N2", "space_group": "P4_2/mnm", "share_of_atoms": 0.012, "formation_energy_eV_per_atom": -0.047, "structure_is_from": "the Materials Project"}], "energy_above_that_mixture_meV_per_atom": 326}, "measured": ["Measured at 298 K: a = 7.241 Å, b = 9.236 Å, c = 11.776 Å, α = 80.97°, β = 89.38° and γ = 74.66° (Brito et al., Acta Crystallographica E, 2007; COD 2213618). The relaxed volume is 3.1% smaller. In the measured cell, the relaxed fractional coordinates put every atom but H within 0.12 Å of its measured place, and every H within 0.28 Å. A measured place of H is often rough, above all where it was found with X-rays, which hardly see H and put it too near the atom that it is bonded to. One C atom's 2 nearest C in the measured crystal lie at a mean of 1.36 Å, and in the relaxed one the same atoms lie at a mean of 1.39 Å. Either the calculation or the measurement may be at fault, since published coordinates are often much less sure than the cell."], "notes_on_the_results": {"notes": ["DFT reaches this structure both by itself and after a learned potential has taken the relaxation's first steps. No distortion of lower symmetry was looked for, except any that an order of spins or orbitals brings, so the crystal may be unstable against one.", "The strongest bonds, judged by their lengths, form separate C₁₄H₁₀N₈S₂ groups, and the shortest contact between those is H–H at 2.31 Å. Between atoms other than H it is C–N at 3.24 Å.", "No moments survive from a start with parallel spins.", "The band gap is indirect, from the zone-boundary point k = (0.5, 0.5, 0.5) to the zone-boundary point k = (0, 0.5, 0.5). The least direct gap lies at the zone-boundary point k = (0.5, 0.5, 0). Here k is in the reciprocal axes of the conventional cell."]}, "run_times": {"relaxation_and_ground_state": ["The learned potential PET-MAD, first guess at the structure, which DFT may not use (68 atoms): 51 s on 4 vCPUs (AMD EPYC).", "r²SCAN+rVV10 single point, 2 runs (68 atoms, 18 k-points, spin-polarised): 30 to 31 s each on 16 vCPUs (Intel Xeon).", "r²SCAN+rVV10 relaxation, 4 runs (68 atoms): from 8 s (18 k-points, 2 steps) to 91 s (18 k-points, 13 steps) on 16 vCPUs, summing to 3.4 min.", "r²SCAN+rVV10 single point with band energies, 3 runs (68 atoms, 18 k-points): from 14 s (bands at 15 k-points) to 46 s (bands at 64 k-points) on 16 vCPUs, summing to 75 s.", "Together these used 94 vCPU-minutes."]}}